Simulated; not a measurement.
{"formula": "Be2SiO4", "space_group": "R-3", "property": "the elastic constants, and the bulk, shear and Young's moduli", "method": {"name": "small strains, starting from the crystal as relaxed in revPBE+D3", "program": "our DFT code", "run_in": "revPBE+D3", "as_run": ["Our DFT code strained the relaxed crystal, in revPBE+D3."], "in_general": "The cell is strained slightly along each independent direction, its atoms are relaxed, and the elastic constants are read from the stresses, in the ground state's own method and magnetic order. The moduli are Hill's means for a dense polycrystal at 0 K. They say how a perfect crystal gives at first, and nothing of when it yields or breaks. Our DFT code, VASP or ABINIT gives the forces and stresses, and our own scripts fit the constants to them. Outside our DFT code they also relax the atoms, and they correct VASP's stress for its cutoff."}, "notes": ["Our DFT code strained the relaxed crystal, in revPBE+D3."], "structure": {"cell": {"a": 12.485, "c": 8.261}, "sites": [["Be", "18f", 0.0163, 0.2104, 0.4157], ["Be", "18f", 0.0181, 0.2122, 0.0843], ["Si", "18f", 0.0165, 0.2119, 0.7499], ["O", "18f", 0.0005, 0.6677, 0.5834], ["O", "18f", 0.0874, 0.2089, 0.584], ["O", "18f", 0.088, 0.2096, 0.2498], ["O", "18f", 0.0885, 0.2101, 0.9159]], "relaxed_in": "revPBE+D3", "starting_structure": "a measured one from the Crystallography Open Database"}, "values": {"bulk_modulus_in_GPa": 181, "shear_modulus_in_GPa": 96, "Young's_modulus_in_GPa": 246}, "notes_on_the_results": {"notes": ["Elastic constants in GPa (atoms relaxed under strains of about 1%, x along a and y in the plane of a and b): C₁₁ = 314, C₁₂ = 136, C₁₃ = 87.3, C₃₃ = 384, C₄₄ = 85.1, C₁₄ = 0.3, C₁₅ = 0.0.", "A polycrystal, by Hill's mean: bulk modulus 181 GPa, shear modulus 96.4 GPa, Young's modulus 246 GPa, Poisson's ratio 0.27."]}, "run_times": {"this_calculation": ["Our DFT code, revPBE+D3 relaxation in a fixed cell for the elastic constants, 5 runs (42 atoms, 4×4×4 k-mesh): from 7 s (2 steps) to 29 s (4 steps) on 16 vCPUs, summing to 1.8 min."]}}